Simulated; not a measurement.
{"formula": "MgZr4Ir5", "space_group": "P4/mmm", "property": "Mössbauer parameters", "of": {"nucleus": "193Ir"}, "method": {"name": "r²SCAN", "program": "dft", "known_error": "These runs use's own PAW data, which differ from the ground state's."}, "notes": ["Spin–orbit coupling is left out, which can move the gradients at and beside Ir. In our tests it moved some heavy elements' by next to nothing, and Bi's in Bi₂Se₃ by over half."], "structure": {"cell": {"a": 3.349, "c": 15.457}, "sites": [["Mg", "1a", 0, 0, 0], ["Zr", "2g", 0, 0, 0.1916], ["Zr", "2g", 0, 0, 0.3982], ["Ir", "1d", 0.5, 0.5, 0.5], ["Ir", "2h", 0.5, 0.5, 0.0986], ["Ir", "2h", 0.5, 0.5, 0.2978]], "relaxed_in": "r²SCAN", "starting_structure": "a calculated one from the Alexandria database"}, "values": {"sites": {"Ir1": {"isomer_shift_mm_per_s": 1.57, "quadrupole_splitting_mm_per_s": -1.17, "Vzz_1e21_V_per_m2": -7.59, "asymmetry": 0, "Vzz_axis": "along c (towards a neighbouring Ir)"}, "Ir2": {"isomer_shift_mm_per_s": 0.85, "quadrupole_splitting_mm_per_s": -2.28, "Vzz_1e21_V_per_m2": -14.8, "asymmetry": 0, "Vzz_axis": "along c (towards a neighbouring Ir)"}, "Ir3": {"isomer_shift_mm_per_s": 1.45, "quadrupole_splitting_mm_per_s": -1.48, "Vzz_1e21_V_per_m2": -9.62, "asymmetry": 0, "Vzz_axis": "along c (towards a neighbouring Ir)"}}, "mean_isomer_shift_mm_per_s": 1.23}, "ground_state": {"method": "r²SCAN", "program": "dft", "energy_above_hull_meV_per_atom": 87, "magnetic_order": "none"}, "notes_on_the_results": {"notes": ["The parameters are for atoms at rest. Velocities are for the γ ray of 73 keV. The splitting has the sign of eQVzz, for the ground level's tabulated quadrupole moment Q of +751 mb (Stone, IAEA, INDC(NDS)-0833, 2021). A site's number counts its element's sites in the structure's order.", "By Löwdin's projections in the DFT code, Ir1's d orbitals hold 8.03 electrons, and dxy + dx²−y² − (dxz + dyz)/2 − dz² is +0.09, with z along the axis of Vzz; Ir2's d orbitals hold 8.23 electrons, and dxy + dx²−y² − (dxz + dyz)/2 − dz² is +0.06, with z along the axis of Vzz; Ir3's d orbitals hold 8.04 electrons, and dxy + dx²−y² − (dxz + dyz)/2 − dz² is +0.09, with z along the axis of Vzz. These counts move charge from anions to cations, so they compare only between sites with like neighbours, and to about 0.03 electron. A positive imbalance makes Vzz more positive, but uneven p orbitals, which aren't counted, often outweigh it.", "The isomer shift is against Ir metal, from the density at the nucleus by a straight line that is fitted to the measured shifts of 7 sites. So few sites make the known error itself unsure, and five of them are complex ions, which we calculated in salts of our own choice."]}, "run_times": {"this_property": ["r²SCAN single point with electric field gradients (10 atoms, 2,312 k-points): 44 s on 4 vCPUs (Intel Xeon).", "r²SCAN single point with electric field gradients on a coarser k-mesh as a check (10 atoms, 1,176 k-points): 49 s on 4 vCPUs (Intel Xeon).", "r²SCAN single point (10 atoms, 484 k-points): 29 s on 4 vCPUs (Intel Xeon).", "Together these used 8.1 vCPU-minutes."]}}